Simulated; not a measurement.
{"formula": "Sr3Ru2O7", "space_group": "Ccce", "property": "effective masses", "method": {"name": "HSE06 without spin–orbit coupling or phonons, as the bare bands' conductivity masses, averaged over each edge's carriers at 300 K", "program": "dft"}, "notes": ["Coordinates of k are in the reciprocal axes of the conventional cell.", "The remaining notes are on the crystal's structure and ground state.", "Without a U, r²SCAN can turn an insulating oxide or halide with moments into a metal.", "r²SCAN can give a metal moments that are too large, or that the real one lacks, and can choose the wrong order."], "caution": "Some of these results are doubtful; see the notes after them.", "structure": {"origin_choice": 2, "cell": {"a": 5.531, "b": 20.583, "c": 5.531}, "sites": [["Sr", "4a", 0, 0.25, 0.25], ["Sr", "8f", 0, 0.0644, 0.25], ["Ru", "8f", 0, 0.6531, 0.25], ["O", "4b", 0, 0.25, 0.75], ["O", "8f", 0, 0.5555, 0.25], ["O", "16i", 0.2142, 0.154, 0.036]], "relaxed_in": "r²SCAN", "starting_structure": "a calculated one from the Materials Project"}, "values": {"electron_mass_mₑ": 3.8, "electron_mass_in_the_lightest_direction_mₑ": 2.5, "electron_mass_in_the_heaviest_direction_mₑ": 6.5, "electron_density_of_states_mass_mₑ": 2.8, "effective_density_of_conduction_states_at_300_K_per_cm3": 1.2e+20, "hole_mass_mₑ": 2.7, "hole_mass_in_the_lightest_direction_mₑ": 1.8, "hole_mass_in_the_heaviest_direction_mₑ": "over 50", "hole_density_of_states_mass_mₑ": 3.3, "effective_density_of_valence_states_at_300_K_per_cm3": 1.5e+20}, "ground_state": {"method": "r²SCAN", "program": "dft", "energy_above_hull_meV_per_atom": 0, "magnetic_order": "ferromagnetic", "kind_of_order_is_decided_in_this_method": false}, "notes_on_the_results": {"notes": ["Electrons at 300 K, from the DFT code's levels in HSE06, without spin–orbit coupling, which isn't set up here for magnets. The sums are on a k-mesh of 800 points, which is filled where there are carriers. HSE06's levels were found at 639 distinct points, and give a gap of 0.80 eV. The electrons lie in one valley at the zone-boundary point k = (0, 1, 0).", "Over all their valleys, the conductivity mass is 2.53 mₑ along b, 4.20 along a and 6.51 along c, with a harmonic mean of 3.81. The density-of-states mass is 2.78 mₑ, and so the complexity factor is 0.6, which is that mass over the conductivity mass's harmonic mean in all three directions, both unrounded, to the power 3/2. Among the calculated states within 0.1 eV of the edge, the next band of its spin lies at least 0.20 eV higher at the same wavevector.", "The electrons' edge is of the minority spin. The density-of-states mass is that of one band with both spins which would hold as many carriers. The masses are averaged over any magnetic domains, with the moments held in their order, which a real crystal may have lost at 300 K.", "Holes at 300 K, from the DFT code's levels in HSE06, without spin–orbit coupling, which isn't set up here for magnets. The sums are on a k-mesh of 2,048 points, which is filled where there are carriers. HSE06's levels were found at 1,227 distinct points, and give a gap of 0.80 eV. The holes lie in one valley at the zone-boundary point k = (0.5, 0.5, 0.5). Another maximum is 0.04 eV further from the gap, in one valley at the zone-boundary point k = (0, 1, 0.5).", "Over all their valleys, the conductivity mass is 1.78 mₑ along c, 1.88 along a and 130 along b, with a harmonic mean of 2.72. The density-of-states mass is 3.27 mₑ, and so the complexity factor is 1.3, which is that mass over the conductivity mass's harmonic mean in all three directions, both unrounded, to the power 3/2. Somewhere among the calculated states within 0.1 eV of the edge and the valleys within 0.2 eV, the band meets the next of its spin.", "A mass over 50 mₑ is only rough.", "HSE06 can misplace one valley against another by 0.1 eV. The assured values, the least that are left with any one moved that far, though none beyond 0.2 eV is moved towards the edge, are 1.18 mₑ for the density-of-states mass and 0.6 for the complexity factor. With such a move either way, of the farther valleys too, or with none, the conductivity mass is estimated at 1.06 to 1.84 mₑ in whichever direction is then lightest, and 5.79 to over 1000 in the heaviest.", "The holes' edge is of the minority spin. The density-of-states mass is that of one band with both spins which would hold as many carriers. The masses are averaged over any magnetic domains, with the moments held in their order, which a real crystal may have lost at 300 K.", "HSE06 can hold up moments and open a false gap in a compound of a 4d or 5d metal that is really a metal, as many ruthenates and molybdates are.", "Real carriers in bands so narrow often hop as small polarons, which are left out.", "The remaining notes are on the crystal's structure and ground state.", "The magnetic order is undecided, since the lowest states are too close to rank with confidence.", "The ground state leaves out spin–orbit coupling, which is strong on Ru, and can change or remove the moments, and with them the order and any gap."], "on_the_method": {"known_error": "We have no test on magnets or on bands so narrow or on so narrow a gap, and in our tests on 15 crystals without moments and with gaps over 1 eV, HSE06's electron masses were typically 10% from the measured ones, while holes' are less sure."}}, "run_times": {"this_property": ["HSE06 single point with band energies (24 atoms, 60 k-points, bands at 8 k-points, spin-polarised): 27 min on 16 vCPUs (Intel Xeon).", "HSE06 single point with band energies, 239 runs (24 atoms, 60 k-points, spin-polarised): from 3.3 min (bands at 6 k-points) to 16 min (bands at 7 k-points) on 32 vCPUs, summing to 24 h.", "PBEsol+U single point, 5 runs (24 atoms, 15 k-points, spin-polarised): 14 to 66 s each on 4 vCPUs, summing to 2.7 min.", "PBEsol+U single point (24 atoms, 15 k-points, spin-polarised): 14 s on 16 vCPUs (AMD EPYC).", "PBEsol+U search for the lowest filling of the orbitals (24 atoms, 15 k-points, spin-polarised, light settings): 16 min on 4 vCPUs (Intel Xeon).", "Together these used 768 vCPU-hours."]}}